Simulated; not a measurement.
{"formula": "CaPtZn2Ge", "space_group": "Imm2", "property": "electric field gradients and quadrupole couplings", "method": {"name": "r²SCAN", "program": "dft", "known_error": "These runs use's own PAW data, which differ from the ground state's."}, "notes": ["The gradients are for atoms at rest. Vzz is the tensor's principal value of largest size. A coupling is the size of eQVzz/h, for the isotope's tabulated quadrupole moment Q (Stone, IAEA, INDC(NDS)-0833, 2021). A site's number counts its element's sites in the structure's order.", "Spin–orbit coupling is left out, which can move the gradients at and beside Pt. In our tests it moved some heavy elements' by next to nothing, and Bi's in Bi₂Se₃ by over half.", "We haven't compared a gradient at Pt with measurement, so the known error doesn't cover it."], "caution": "Some of these results are doubtful; see the notes after them.", "values": {"sites": {"Ca": {"Vzz_1e21_V_per_m2": 0.23, "asymmetry": 0.7, "isotope": "43Ca", "quadrupole_coupling_size_MHz": 0.229, "highest_NQR_line_MHz": 0.046}, "Pt": {"Vzz_1e21_V_per_m2": -5.78, "asymmetry": 0.57, "Vzz_axis": "along c"}, "Zn1": {"Vzz_1e21_V_per_m2": 3.58, "asymmetry": 0.43, "isotope": "67Zn", "quadrupole_coupling_size_MHz": 10.6, "highest_NQR_line_MHz": 3.06}, "Zn2": {"Vzz_1e21_V_per_m2": -0.79, "asymmetry": 0.38, "isotope": "67Zn", "quadrupole_coupling_size_MHz": 2.33, "highest_NQR_line_MHz": 0.68}, "Ge": {"Vzz_1e21_V_per_m2": 2.7, "asymmetry": 0.42, "isotope": "73Ge", "quadrupole_coupling_size_MHz": 12.8, "highest_NQR_line_MHz": 2.11}}}, "structure": {"cell": {"a": 4.157, "b": 4.146, "c": 10.671}, "sites": [["Ca", "2a", 0, 0, 0], ["Pt", "2b", 0, 0.5, 0.2444], ["Zn", "2a", 0, 0, 0.383], ["Zn", "2b", 0, 0.5, 0.7507], ["Ge", "2a", 0, 0, 0.6149]], "relaxed_in": "r²SCAN", "starting_structure": "a calculated one from the Alexandria database"}, "ground_state": {"method": "r²SCAN", "program": "dft", "energy_above_hull_meV_per_atom": 99, "magnetic_order": "none"}, "notes_on_the_results": {"notes": ["By Löwdin's projections in the DFT code, Pt's d orbitals hold 9.19 electrons, and dxy + dx²−y² − (dxz + dyz)/2 − dz² is 0.00, with z along the axis of Vzz. These counts move charge from anions to cations, so they compare only between sites with like neighbours, and to about 0.03 electron. A positive imbalance makes Vzz more positive, but uneven p orbitals, which aren't counted, often outweigh it.", "The gradient at Pt is what is left of large parts that cancel.", "At Ca, Zn1, Zn2 and Ge, a coarser mesh of k-points may change the gradient by up to a quarter, or by 0.04 × 10²¹ V/m² where it is small."]}, "run_times": {"this_property": ["r²SCAN single point with electric field gradients (5 atoms, 4,500 k-points): 3.6 min on 4 vCPUs (Intel Xeon).", "r²SCAN single point with electric field gradients on a coarser k-mesh as a check (5 atoms, 2,025 k-points): 46 s on 4 vCPUs (Intel Xeon).", "r²SCAN single point (5 atoms, 960 k-points): 51 s on 4 vCPUs (Intel Xeon).", "Together these used 21 vCPU-minutes."]}}